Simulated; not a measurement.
{"material": "amorphous SiO₂/largely crystalline HfO₂ with an oxide layer of Ac", "family": "dipole layers between amorphous silica and largely crystalline hafnia", "design": {"dopant": "Ac", "codopant": null, "share": 50}, "added_cations_1e14_per_cm2": {"Ac": 7.26}, "method": "Learned potentials made this structure. NEP89 quenched the two films, and PET-MAD relaxed them, and then, with every mass set to 25 u, melted the middle of the stack at 5000 K, held it at 3200 K for 4.5 ps, cooled it to 1400 K in 9 ps and then to 100 K, and relaxed it. r²SCAN at 500 eV (PAW, Γ point, dipole correction) then relaxed it for up to 12 steps, towards 0.12 eV/Å. Atoms tagged 0 stayed where the potentials put them, and those tagged 2 moved as one body. The undoped stacks' and crystalline oxides' values were calculated beforehand in the DFT code, with the same PAW files. A threshold shift is the vacuum step of a blank, which is the same stack with a layer of HfO₂, less this stack's.", "check_against_measurements": "This method missed its check: for six elements, differences between mean shifts were 0.32 V off, where 0.25 was allowed and predicting no change gives 0.44. That supports a large change's direction, and not its size. The other quantities are unchecked. No measured shift was compared for Ac.", "limits": "There is no silicon channel, gate metal or fixed charge, and the layer was put at the interface by hand. The potentials have no explicit long-range electrostatics. PET-MAD's energies favour large dipoles more than r²SCAN's do, so it probably exaggerates differences between layers. The slab's free faces can set its gap. The melt's height is fixed by an assumed volume for each oxide, which the added thickness mostly repeats.", "note": "This is one small glass. Its step scatters from glass to glass by 0.6 to 1.2 V, depending on the layer, so only the mean of many is a prediction. A state's shares are as the DFT code divides it among the atoms, and another division would give other shares.", "zero_of_the_shifts": "The blank only adds HfO₂ to HfO₂, which should shift nothing, yet its vacuum step lies 0.26 ± 0.05 V from that of the stack with no layer, for an unknown cause. So the zero of these shifts is unsure by about that much, and those from the blank were mostly more negative than the measured ones.", "threshold_shift_of_all_cells_V": {"mean": -0.705, "standard_error": 0.076, "cells": 128, "mean_from_the_stack_with_no_layer": -0.44}, "r2SCAN": {"vacuum_step_hafnia_less_silica_eV": -2.176, "slab_gap_eV": 3.703, "highest_filled_state_shares": {"O": 0.87, "Si": 0.0, "Hf": 0.01, "Ac": 0.12}, "lowest_empty_state_shares": {"O": 0.39, "Si": 0.0, "Hf": 0.6, "Ac": 0.0}, "threshold_shift_V": 0.886, "largest_force_left_eV_per_angstrom": 0.104, "dopants": {"Ac": {"effective_coordination_number": 5.49, "oxygen_bond_angstrom": 2.504, "share_of_its_oxygens_on_Si": 0.5, "share_of_its_oxygens_on_Hf": 0.62}}, "Si_O_Si_bridges": 41, "oxygens_on_one_Si": 14, "O_O_bonds": 0}, "structure_from_the_learned_potentials": {"cell_angstrom": [10.5, 10.5, 30.0], "elements": "O Si O Si O O O Si Si Si Si O O O O O O O Si O O O O O O O O Si Si O O O Si Si Si Si O O O O O Si O Si Si O O Si O O O Si Si Si O O Si O O O O O O O O O O Si Si O O Si O O O Hf Hf O O O O Hf Hf O O Hf O O O Hf Hf O Hf O O O O O O Hf Hf Hf O Hf Hf O O O O O O O O O Hf Hf Hf O O O O Hf Hf O O O Hf O O Hf O Hf Hf O Hf O O O O Hf O O O O O O Ac O Ac O Ac Ac O Ac O O Ac Ac O O Ac O O O", "tags": "00011100100010000111001100100010110000110000111000011111110011111011111012211122112222122111112111222211121111111112222122222211112121212212222211111111111111111111", "positions_angstrom": [[5.39, 8.342, 5.889], [2.246, 3.444, 5.973], [2.34, 6.485, 7.957], [2.484, 8.709, 11.458], [9.075, 5.318, 10.695], [5.736, 9.493, 13.124], [1.194, 2.421, 5.255], [0.856, 8.887, 6.471], [7.87, 4.404, 10.095], [4.861, 2.137, 6.587], [2.404, 6.354, 6.328], [0.125, 1.775, 7.58], [9.633, 9.23, 10.381], [1.341, 10.381, 6.034], [5.27, 7.155, 8.204], [6.27, 3.005, 6.599], [5.158, 4.375, 8.448], [7.945, 5.281, 13.375], [1.541, 1.083, 11.302], [5.904, 6.882, 12.646], [3.773, 2.955, 5.68], [7.704, 4.504, 8.483], [9.227, 8.733, 13.09], [2.01, 4.34, 17.139], [3.962, 6.274, 5.959], [1.108, 8.76, 8.069], [2.614, 7.925, 10.085], [6.443, 4.4, 7.452], [5.823, 9.786, 6.503], [7.312, 9.922, 5.914], [7.548, 0.322, 10.47], [1.628, 7.661, 5.733], [6.551, 5.379, 12.566], [7.109, 1.822, 11.01], [0.986, 2.712, 8.56], [5.941, 8.342, 9.06], [6.418, 5.698, 6.46], [5.719, 9.681, 8.131], [2.571, 10.3, 11.229], [1.01, 8.391, 12.134], [4.353, 1.982, 8.139], [0.433, 1.247, 6.077], [5.031, 0.62, 6.029], [8.786, 10.09, 6.466], [10.113, 9.326, 11.907], [5.333, 8.492, 10.58], [3.6, 8.146, 12.482], [1.553, 7.498, 8.97], [9.752, 8.802, 6.203], [9.444, 0.815, 5.615], [1.853, 4.984, 5.638], [1.575, 5.512, 16.088], [0.125, 5.162, 10.246], [5.226, 8.268, 12.185], [0.197, 0.365, 12.027], [3.467, 3.596, 10.29], [5.288, 10.189, 14.576], [5.716, 2.297, 10.303], [0.121, 3.906, 9.208], [8.699, 10.322, 8.082], [7.536, 8.323, 9.321], [5.559, 4.298, 13.288], [6.62, 4.995, 10.971], [0.374, 6.624, 9.598], [1.362, 1.734, 9.843], [2.088, 3.343, 7.572], [0.956, 5.07, 11.639], [8.334, 9.74, 9.537], [4.632, 3.076, 9.33], [8.225, 2.865, 10.43], [7.08, 2.007, 12.607], [5.295, 6.881, 6.603], [8.393, 5.65, 19.533], [7.828, 0.612, 24.741], [7.499, 9.362, 22.927], [4.873, 5.755, 20.605], [7.485, 0.857, 19.227], [3.496, 8.881, 19.64], [10.268, 0.617, 24.69], [4.971, 9.369, 22.731], [8.225, 3.441, 15.724], [2.229, 4.507, 19.281], [1.137, 4.112, 23.216], [2.577, 4.111, 24.742], [5.018, 7.617, 24.689], [8.973, 5.862, 24.316], [0.107, 8.719, 15.822], [7.827, 4.112, 24.745], [2.25, 2.362, 22.928], [10.26, 2.136, 20.488], [7.444, 7.492, 19.276], [0.985, 1.841, 18.931], [6.792, 2.922, 14.456], [5.928, 7.592, 21.012], [2.578, 0.611, 24.742], [9.006, 0.404, 20.496], [6.008, 2.205, 18.846], [3.721, 0.728, 20.516], [7.5, 2.364, 22.929], [3.722, 5.862, 24.317], [3.723, 9.361, 24.316], [6.387, 4.114, 23.217], [0.619, 4.112, 20.809], [10.064, 6.013, 20.584], [10.253, 9.262, 20.688], [2.25, 9.362, 22.928], [6.077, 4.167, 20.881], [8.826, 7.855, 20.69], [8.312, 0.578, 17.489], [0.633, 6.018, 18.905], [8.652, 7.864, 17.695], [5.926, 6.296, 18.659], [8.764, 2.658, 19.247], [0.845, 7.578, 21.151], [4.723, 2.528, 20.514], [1.136, 0.612, 23.217], [8.973, 2.363, 24.318], [10.268, 4.118, 24.686], [10.222, 2.37, 22.732], [0.696, 9.185, 18.843], [7.828, 7.612, 24.742], [1.137, 7.613, 23.214], [8.973, 9.362, 24.317], [2.577, 7.611, 24.74], [10.221, 9.372, 22.73], [10.221, 5.871, 22.731], [5.045, 9.562, 20.664], [6.214, 0.738, 21.063], [0.991, 0.46, 21.079], [0.162, 7.613, 17.431], [2.25, 5.861, 22.928], [2.251, 0.11, 19.241], [6.387, 7.612, 23.216], [3.499, 2.933, 18.878], [6.386, 0.612, 23.216], [5.572, 9.068, 15.73], [7.5, 5.862, 22.93], [10.268, 7.618, 24.687], [3.5, 4.213, 20.97], [3.722, 2.362, 24.318], [4.972, 2.368, 22.734], [5.017, 4.116, 24.689], [5.018, 0.614, 24.688], [4.971, 5.871, 22.732], [3.812, 0.289, 14.608], [1.842, 5.21, 14.518], [3.093, 4.11, 12.491], [5.596, 3.534, 15.954], [8.265, 9.64, 15.598], [6.432, 9.407, 19.103], [10.144, 2.373, 16.733], [10.119, 6.231, 13.509], [9.754, 0.8, 15.085], [1.391, 0.011, 14.494], [2.16, 6.967, 16.624], [3.425, 6.056, 19.221], [7.111, 4.166, 17.901], [3.787, 2.136, 16.611], [2.035, 2.035, 12.484], [6.32, 0.935, 14.944], [4.124, 8.029, 17.492], [1.679, 1.93, 15.668], [3.057, 10.402, 17.478], [10.446, 5.862, 16.149]]}, "structure_after_r2SCAN": {"cell_angstrom": [10.5, 10.5, 30.0], "elements": "O Si O Si O O O Si Si Si Si O O O O O O O Si O O O O O O O O Si Si O O O Si Si Si Si O O O O O Si O Si Si O O Si O O O Si Si Si O O Si O O O O O O O O O O Si Si O O Si O O O Hf Hf O O O O Hf Hf O O Hf O O O Hf Hf O Hf O O O O O O Hf Hf Hf O Hf Hf O O O O O O O O O Hf Hf Hf O O O O Hf Hf O O O Hf O O Hf O Hf Hf O Hf O O O O Hf O O O O O O Ac O Ac O Ac Ac O Ac O O Ac Ac O O Ac O O O", "tags": "00011100100010000111001100100010110000110000111000011111110011111011111012211122112222122111112111222211121111111112222122222211112121212212222211111111111111111111", "positions_angstrom": [[5.39, 8.342, 5.889], [2.246, 3.444, 5.973], [2.34, 6.485, 7.957], [2.488, 8.701, 11.451], [9.047, 5.358, 10.672], [5.815, 9.606, 12.98], [1.194, 2.421, 5.255], [0.856, 8.887, 6.471], [7.856, 4.425, 10.087], [4.861, 2.137, 6.587], [2.404, 6.354, 6.328], [0.125, 1.775, 7.58], [9.685, 9.154, 10.271], [1.341, 10.381, 6.034], [5.27, 7.155, 8.204], [6.27, 3.005, 6.599], [5.158, 4.375, 8.448], [7.785, 5.112, 13.337], [1.487, 1.041, 11.238], [5.946, 6.953, 12.618], [3.773, 2.955, 5.68], [7.704, 4.504, 8.483], [9.137, 8.654, 12.917], [2.072, 4.348, 16.937], [3.962, 6.274, 5.959], [1.108, 8.76, 8.069], [2.614, 7.866, 10.104], [6.443, 4.4, 7.452], [5.823, 9.786, 6.503], [7.312, 9.922, 5.914], [7.611, 0.314, 10.46], [1.628, 7.661, 5.733], [6.442, 5.398, 12.474], [7.139, 1.82, 10.959], [0.986, 2.712, 8.56], [5.941, 8.342, 9.06], [6.418, 5.698, 6.46], [5.719, 9.681, 8.131], [2.541, 10.278, 11.162], [1.013, 8.385, 12.124], [4.353, 1.982, 8.139], [0.433, 1.247, 6.077], [5.031, 0.62, 6.029], [8.786, 10.09, 6.466], [10.099, 9.271, 11.813], [5.303, 8.512, 10.545], [3.63, 8.22, 12.49], [1.553, 7.498, 8.97], [9.752, 8.802, 6.203], [9.444, 0.815, 5.615], [1.853, 4.984, 5.638], [1.57, 5.522, 15.925], [0.096, 5.185, 10.217], [5.251, 8.335, 12.15], [0.134, 0.315, 11.914], [3.441, 3.538, 10.246], [5.332, 10.323, 14.413], [5.766, 2.287, 10.227], [0.121, 3.906, 9.208], [8.699, 10.322, 8.082], [7.531, 8.311, 9.315], [5.394, 4.348, 13.124], [6.582, 5.054, 10.886], [0.341, 6.626, 9.526], [1.346, 1.698, 9.791], [2.088, 3.343, 7.572], [0.897, 5.124, 11.615], [8.355, 9.712, 9.521], [4.637, 3.069, 9.323], [8.247, 2.896, 10.426], [7.077, 2.018, 12.541], [5.295, 6.881, 6.603], [8.391, 5.68, 19.313], [7.816, 0.605, 24.462], [7.488, 9.355, 22.648], [4.9, 5.754, 20.309], [7.47, 0.874, 18.95], [3.496, 8.893, 19.377], [10.257, 0.61, 24.411], [4.959, 9.362, 22.452], [8.246, 3.502, 15.564], [2.226, 4.494, 19.038], [1.126, 4.105, 22.937], [2.565, 4.104, 24.464], [5.006, 7.61, 24.41], [8.962, 5.856, 24.037], [0.045, 8.546, 15.484], [7.816, 4.105, 24.466], [2.239, 2.355, 22.649], [10.201, 2.108, 20.216], [7.465, 7.523, 19.022], [0.84, 1.753, 18.653], [6.811, 3.102, 14.282], [5.951, 7.588, 20.776], [2.566, 0.604, 24.463], [8.997, 0.363, 20.212], [5.918, 2.181, 18.567], [3.722, 0.685, 20.323], [7.488, 2.357, 22.65], [3.71, 5.855, 24.038], [3.711, 9.354, 24.037], [6.376, 4.107, 22.938], [0.622, 4.091, 20.565], [10.07, 6.015, 20.319], [10.293, 9.269, 20.388], [2.238, 9.355, 22.649], [6.078, 4.153, 20.616], [8.861, 7.876, 20.416], [8.328, 0.591, 17.265], [0.649, 6.006, 18.681], [8.634, 7.862, 17.432], [5.937, 6.335, 18.429], [8.672, 2.669, 19.081], [0.866, 7.581, 20.889], [4.691, 2.492, 20.236], [1.125, 0.606, 22.938], [8.962, 2.356, 24.039], [10.257, 4.111, 24.408], [10.211, 2.362, 22.453], [0.715, 9.189, 18.555], [7.817, 7.605, 24.463], [1.126, 7.606, 22.935], [8.961, 9.355, 24.038], [2.566, 7.604, 24.461], [10.21, 9.365, 22.452], [10.21, 5.864, 22.452], [5.045, 9.553, 20.387], [6.21, 0.736, 20.809], [1.001, 0.453, 20.826], [0.148, 7.617, 17.176], [2.238, 5.854, 22.649], [2.277, 0.167, 18.957], [6.376, 7.606, 22.937], [3.294, 2.712, 18.72], [6.375, 0.605, 22.937], [5.59, 9.149, 15.523], [7.489, 5.855, 22.651], [10.257, 7.61, 24.408], [3.524, 4.211, 20.684], [3.711, 2.354, 24.039], [4.961, 2.361, 22.455], [5.006, 4.11, 24.41], [5.007, 0.607, 24.409], [4.96, 5.864, 22.454], [3.857, 0.402, 14.37], [1.795, 5.289, 14.35], [2.976, 4.054, 12.468], [5.605, 3.719, 15.776], [8.261, 9.663, 15.325], [6.422, 9.406, 18.843], [10.195, 2.414, 16.464], [10.016, 6.247, 13.47], [9.817, 0.782, 14.868], [1.465, 0.004, 14.337], [2.131, 6.983, 16.444], [3.457, 6.012, 18.928], [7.126, 4.196, 17.685], [3.877, 2.148, 16.369], [1.94, 1.957, 12.448], [6.298, 1.082, 14.863], [4.162, 8.035, 17.221], [1.758, 2.025, 15.411], [3.027, 10.386, 17.191], [10.429, 5.776, 16.03]]}, "run_times": ["melt and quench of 2 cells with the learned potential PET-MAD, 64 runs (164 atoms): 2,915 to 5,634 s each on 4 vCPUs (AMD EPYC, Intel Xeon).", "r²SCAN relaxation, 128 runs (164 atoms): 361 to 2,056 s each on 16 vCPUs (AMD EPYC, Intel Xeon).", "HSE06 single point, 4 runs (164 atoms): 862 to 1,192 s each on 16 vCPUs (AMD EPYC)."]}